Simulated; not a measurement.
{"formula": "La2Zn6In", "space_group": "P-3m1", "property": "Bader charges", "method": {"name": "r²SCAN, with Bader's analysis of the density", "program": "our DFT code", "known_error": "In our tests on over 100 crystals, our DFT code's and VASP's mean charges of an element differed by 0.01 e in the median, and by about 0.3 e at most, in perchlorates, where our DFT code's match a calculation with all the electrons."}, "notes": ["A Bader charge is not an oxidation state: in a salt it's usually smaller, and in an alloy it also counts how the atoms share the space.", "Our own script averages the atoms' charges, and gives any maximum of the density on a bond between two like atoms of a non-metal or metalloid to those atoms.", "Electrons between the atoms, as in an electride, count as an atom's unless the density has a maximum there."], "values": {"mean_charges_e": {"La": 1.32, "Zn": -0.37, "In": -0.44}, "mean_basin_volumes_Å3": {"La": 23.6, "Zn": 18.5, "In": 25.5}}, "structure": {"cell": {"a": 5.971, "c": 5.945}, "sites": [["La", "2d", "1/3", "2/3", 0.1606], ["Zn", "6i", 0.183, 0.817, 0.647], ["In", "1a", 0, 0, 0]], "relaxed_in": "r²SCAN", "starting_structure": "a calculated one from the Alexandria database"}, "ground_state": {"method": "r²SCAN", "program": "our DFT code", "energy_above_hull_meV_per_atom": 63, "magnetic_order": "none"}, "run_times": {"this_property": ["Our DFT code, r²SCAN single point with Bader charges (9 atoms, 675 k-points): 37 s on 4 vCPUs (AMD EPYC)."]}}